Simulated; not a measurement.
{"formula": "Ba3Bi2RuO9", "space_group": "P-3c1", "property": "lattice thermal conductivity", "of": {"temperature_K": 300}, "method": {"name": "harmonic phonons by finite displacements in r²SCAN", "program": "Our DFT code for the forces and phonopy 4.13 for the interpolation, with our own scripts for the force constants and sums", "known_error": "In our tests of r²SCAN, 11 of 136 crystals with a measured structure had an imaginary mode, and in 7 crystals whose lowest mode was at 20i to 73i cm⁻¹, VASP's lay within 9 cm⁻¹ of it."}, "notes": ["Its magnetic state has less symmetry than its space group, as has any distortion that comes with it, which can split modes, and where it makes two kinds of one named point, the softer is listed.", "The electrons are smeared by 0.15 eV, which weakens any anomaly that comes from the Fermi surface.", "The k-points can move a metal's low modes far: in our tests a denser mesh raised one by half in one metal, and made a large imaginary one real in another.", "The vibrations are calculated without spin–orbit coupling, which can shift them with such heavy atoms.", "The remaining notes are on the crystal's structure and ground state.", "A non-collinear magnetic order, of which none was calculated, may be lower.", "Without a U, r²SCAN can turn an insulating oxide or halide with moments into a metal.", "The magnetic orders were compared without spin–orbit coupling, which is strong on Ru, and can change which is lowest.", "r²SCAN can give a metal moments that are too large, or that the real one lacks, and can choose the wrong order."], "caution": "Some of these results are doubtful; see the notes after them.", "values": {"conductivity_W_per_m_K": null}, "structure": {"cell": {"a": 6.08, "c": 14.704}, "sites": [["Ba", "2a", 0, 0, 0.25], ["Ba", "4d", "1/3", "2/3", 0.0805], ["Bi", "4d", "1/3", "2/3", 0.3362], ["Ru", "2b", 0, 0, 0], ["O", "6f", 0.4565, 0, 0.25], ["O", "12g", 0.1011, 0.303, 0.9237]], "relaxed_in": "r²SCAN", "starting_structure": "a calculated one from the Open Quantum Materials Database"}, "ground_state": {"method": "r²SCAN", "program": "our DFT code", "energy_above_hull_meV_per_atom": 20, "magnetic_order": "antiferromagnetic"}, "notes_on_the_results": {"notes": ["No conductivity was calculated, since the Boltzmann equation needs every phonon to be real.", "The imaginary modes weren't calculated again with more k-points, although too few can make one where the bands are steep.", "There are imaginary modes at 5 of the 6 wavevectors that were calculated. The lowest calculated mode is 72i cm⁻¹ at M. It has 69% of its kinetic energy on O, 12% on Bi and 12% on Ru. O moves furthest. So in r²SCAN the crystal would distort at 0 K, but that functional can invent such a mode in a magnetic metal. In our test it gave a stable ferromagnet (hcp Co) a mode of about 250i cm⁻¹ in two codes, where PBEsol has a real one at 266 cm⁻¹.", "The remaining notes are on the crystal's structure and ground state.", "Another structure of this formula, one from the Materials Project in space group P-1, lies 18 meV per atom below the crystal."]}, "run_times": {"this_property": ["Our DFT code, r²SCAN single point, 215 runs (spin-polarised): from 57 s (60 atoms, 36 k-points) to 10 min (120 atoms, 18 k-points) on 16 vCPUs, summing to 16 h.", "phonopy, phonon spectrum and thermal properties from given force constants (30 atoms): 4 s on 4 vCPUs (AMD EPYC).", "phonopy, phonon density of states from given force constants (30 atoms): 2 s on 4 vCPUs (AMD EPYC).", "Together these used 254 vCPU-hours."]}}